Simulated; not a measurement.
{"formula": "Y5V2O12", "space_group": "P-1", "property": "shifts of the vibrations at Γ with pressure", "method": {"name": "harmonic modes at Γ, from force constants by displacements in r²SCAN+U, in cells with 2% less and more volume, with the shape and atoms relaxed, in the same magnetic order", "program": "The DFT code, with our own scripts for the modes and their slopes", "known_error": "We haven't tested a magnet's slopes against measurement, but in 14 insulators without moments, half of 62 measured slopes, all under 10 cm⁻¹ per GPa, were met within 0.4."}, "notes": ["A Grüneisen parameter is −d ln ν/d ln V, and a slope is that times the frequency over the bulk modulus, both at zero pressure and 0 K.", "A line whose frequency is imaginary or zero is given no shift.", "In our tests, two codes' Grüneisen parameters differed by up to 0.15 for lines above 170 cm⁻¹, and mostly by up to 0.4 for those from 90 to 150, and none under 90 was compared. For a line near 90 cm⁻¹ that pressure softens fast, they were −5.9 and −4.4.", "Polar modes are taken at their transverse frequencies.", "The cell's angles change too, so the axes' changes needn't add up to the volume's.", "A negative frequency is an imaginary one.", "Wavevectors q are in the reciprocal axes of the conventional cell.", "The remaining notes are on the crystal's structure and ground state.", "r²SCAN+U can choose the wrong magnetic order, or give one to a crystal that really has none.", "A U can give moments to a compound with one d electron that really has none, as it does the metal SrVO₃, and VO₂, whose ions really pair."], "caution": "Some of these results are doubtful; see the notes after them.", "structure": {"cell": {"a": 5.757, "b": 6.701, "c": 7.269, "alpha": 105.66, "beta": 90.28, "gamma": 115.27}, "sites": [["Y", "1a", 0, 0, 0], ["Y", "2i", 0.3083, 0.6127, 0.1416], ["Y", "2i", 0.3075, 0.6197, 0.6693], ["V", "2i", 0.2328, 0.0003, 0.4783], ["O", "2i", 0.0036, 0.0021, 0.6847], ["O", "2i", 0.095, 0.6911, 0.9218], ["O", "2i", 0.1015, 0.6855, 0.4249], ["O", "2i", 0.4044, 0.3067, 0.076], ["O", "2i", 0.4157, 0.3159, 0.5802], ["O", "2i", 0.4857, 0.9999, 0.3182]], "relaxed_in": "r²SCAN+U (U = 1 eV on V)", "starting_structure": "a calculated one from the Alexandria database"}, "values": {"highest_mode_slope_cm-1_per_GPa": null, "highest_mode_gruneisen_parameter": null, "least_gruneisen_parameter_of_modes_from_50_cm-1": null, "modes": [{"frequency_cm-1": -303, "symmetry": "Au", "allowed_in": "infrared", "gruneisen_parameter": null, "slope_cm-1_per_GPa": null, "kinetic_energy_and_motion": "O 78%; stretches V–O"}, {"frequency_cm-1": 114, "symmetry": "Au", "allowed_in": "infrared", "gruneisen_parameter": null, "slope_cm-1_per_GPa": null, "kinetic_energy_and_motion": "Y 45%, V 40%, O 15%"}, {"frequency_cm-1": 134, "symmetry": "Ag", "allowed_in": "Raman", "gruneisen_parameter": null, "slope_cm-1_per_GPa": null, "kinetic_energy_and_motion": "Y 50%, V 43%"}, {"frequency_cm-1": 141, "symmetry": "Au", "allowed_in": "infrared", "gruneisen_parameter": null, "slope_cm-1_per_GPa": null, "kinetic_energy_and_motion": "Y 58%, O 22%, V 20%"}, {"frequency_cm-1": 143, "symmetry": "Ag", "allowed_in": "Raman", "gruneisen_parameter": null, "slope_cm-1_per_GPa": null, "kinetic_energy_and_motion": "Y 90%"}, {"frequency_cm-1": 158, "symmetry": "Au", "allowed_in": "infrared", "gruneisen_parameter": null, "slope_cm-1_per_GPa": null, "kinetic_energy_and_motion": "Y 88%"}, {"frequency_cm-1": 161, "symmetry": "Ag", "allowed_in": "Raman", "gruneisen_parameter": null, "slope_cm-1_per_GPa": null, "kinetic_energy_and_motion": "Y 60%, V 32%"}, {"frequency_cm-1": 169, "symmetry": "Au", "allowed_in": "infrared", "gruneisen_parameter": null, "slope_cm-1_per_GPa": null, "kinetic_energy_and_motion": "Y 90%"}, {"frequency_cm-1": 177, "symmetry": "Au", "allowed_in": "infrared", "gruneisen_parameter": null, "slope_cm-1_per_GPa": null, "kinetic_energy_and_motion": "Y 79%"}, {"frequency_cm-1": 179, "symmetry": "Ag", "allowed_in": "Raman", "gruneisen_parameter": null, "slope_cm-1_per_GPa": null, "kinetic_energy_and_motion": "Y 94%"}, {"frequency_cm-1": 194, "symmetry": "Au", "allowed_in": "infrared", "gruneisen_parameter": null, "slope_cm-1_per_GPa": null, "kinetic_energy_and_motion": "Y 88%"}, {"frequency_cm-1": 199, "symmetry": "Ag", "allowed_in": "Raman", "gruneisen_parameter": null, "slope_cm-1_per_GPa": null, "kinetic_energy_and_motion": "Y 77%, V 16%"}, {"frequency_cm-1": 214, "symmetry": "Ag", "allowed_in": "Raman", "gruneisen_parameter": null, "slope_cm-1_per_GPa": null, "kinetic_energy_and_motion": "Y 70%, O 17%"}, {"frequency_cm-1": 216, "symmetry": "Au", "allowed_in": "infrared", "gruneisen_parameter": null, "slope_cm-1_per_GPa": null, "kinetic_energy_and_motion": "O 63%, Y 34%"}, {"frequency_cm-1": 231, "symmetry": "Ag", "allowed_in": "Raman", "gruneisen_parameter": null, "slope_cm-1_per_GPa": null, "kinetic_energy_and_motion": "O 63%, Y 34%"}, {"frequency_cm-1": 243, "symmetry": "Au", "allowed_in": "infrared", "gruneisen_parameter": null, "slope_cm-1_per_GPa": null, "kinetic_energy_and_motion": "Y 66%, O 26%"}, {"frequency_cm-1": 251, "symmetry": "Ag", "allowed_in": "Raman", "gruneisen_parameter": null, "slope_cm-1_per_GPa": null, "kinetic_energy_and_motion": "O 82%"}, {"frequency_cm-1": 265, "symmetry": "Ag", "allowed_in": "Raman", "gruneisen_parameter": null, "slope_cm-1_per_GPa": null, "kinetic_energy_and_motion": "Y 53%, O 42%"}, {"frequency_cm-1": 268, "symmetry": "Au", "allowed_in": "infrared", "gruneisen_parameter": null, "slope_cm-1_per_GPa": null, "kinetic_energy_and_motion": "Y 61%, O 31%"}, {"frequency_cm-1": 286, "symmetry": "Au", "allowed_in": "infrared", "gruneisen_parameter": null, "slope_cm-1_per_GPa": null, "kinetic_energy_and_motion": "O 83%"}, {"frequency_cm-1": 308, "symmetry": "Au", "allowed_in": "infrared", "gruneisen_parameter": null, "slope_cm-1_per_GPa": null, "kinetic_energy_and_motion": "O 95%"}, {"frequency_cm-1": 308, "symmetry": "Ag", "allowed_in": "Raman", "gruneisen_parameter": null, "slope_cm-1_per_GPa": null, "kinetic_energy_and_motion": "O 73%, V 17%"}, {"frequency_cm-1": 324, "symmetry": "Ag", "allowed_in": "Raman", "gruneisen_parameter": null, "slope_cm-1_per_GPa": null, "kinetic_energy_and_motion": "O 54%, V 37%"}, {"frequency_cm-1": 325, "symmetry": "Au", "allowed_in": "infrared", "gruneisen_parameter": null, "slope_cm-1_per_GPa": null, "kinetic_energy_and_motion": "O 84%"}, {"frequency_cm-1": 331, "symmetry": "Au", "allowed_in": "infrared", "gruneisen_parameter": null, "slope_cm-1_per_GPa": null, "kinetic_energy_and_motion": "O 82%"}, {"frequency_cm-1": 333, "symmetry": "Ag", "allowed_in": "Raman", "gruneisen_parameter": null, "slope_cm-1_per_GPa": null, "kinetic_energy_and_motion": "O 75%, V 17%"}, {"frequency_cm-1": 340, "symmetry": "Au", "allowed_in": "infrared", "gruneisen_parameter": null, "slope_cm-1_per_GPa": null, "kinetic_energy_and_motion": "O 82%"}, {"frequency_cm-1": 344, "symmetry": "Au", "allowed_in": "infrared", "gruneisen_parameter": null, "slope_cm-1_per_GPa": null, "kinetic_energy_and_motion": "O 86%"}, {"frequency_cm-1": 364, "symmetry": "Au", "allowed_in": "infrared", "gruneisen_parameter": null, "slope_cm-1_per_GPa": null, "kinetic_energy_and_motion": "O 68%, Y 24%"}, {"frequency_cm-1": 365, "symmetry": "Ag", "allowed_in": "Raman", "gruneisen_parameter": null, "slope_cm-1_per_GPa": null, "kinetic_energy_and_motion": "O 82%"}, {"frequency_cm-1": 367, "symmetry": "Au", "allowed_in": "infrared", "gruneisen_parameter": null, "slope_cm-1_per_GPa": null, "kinetic_energy_and_motion": "O 94%"}, {"frequency_cm-1": 372, "symmetry": "Au", "allowed_in": "infrared", "gruneisen_parameter": null, "slope_cm-1_per_GPa": null, "kinetic_energy_and_motion": "O 93%"}, {"frequency_cm-1": 373, "symmetry": "Ag", "allowed_in": "Raman", "gruneisen_parameter": null, "slope_cm-1_per_GPa": null, "kinetic_energy_and_motion": "O 86%"}, {"frequency_cm-1": 383, "symmetry": "Ag", "allowed_in": "Raman", "gruneisen_parameter": null, "slope_cm-1_per_GPa": null, "kinetic_energy_and_motion": "O 89%"}, {"frequency_cm-1": 390, "symmetry": "Ag", "allowed_in": "Raman", "gruneisen_parameter": null, "slope_cm-1_per_GPa": null, "kinetic_energy_and_motion": "O 98%"}, {"frequency_cm-1": 398, "symmetry": "Ag", "allowed_in": "Raman", "gruneisen_parameter": null, "slope_cm-1_per_GPa": null, "kinetic_energy_and_motion": "O 90%"}, {"frequency_cm-1": 416, "symmetry": "Au", "allowed_in": "infrared", "gruneisen_parameter": null, "slope_cm-1_per_GPa": null, "kinetic_energy_and_motion": "O 78%, V 19%"}, {"frequency_cm-1": 417, "symmetry": "Ag", "allowed_in": "Raman", "gruneisen_parameter": null, "slope_cm-1_per_GPa": null, "kinetic_energy_and_motion": "O 98%"}, {"frequency_cm-1": 450, "symmetry": "Au", "allowed_in": "infrared", "gruneisen_parameter": null, "slope_cm-1_per_GPa": null, "kinetic_energy_and_motion": "O 96%"}, {"frequency_cm-1": 466, "symmetry": "Ag", "allowed_in": "Raman", "gruneisen_parameter": null, "slope_cm-1_per_GPa": null, "kinetic_energy_and_motion": "O 98%"}, {"frequency_cm-1": 478, "symmetry": "Ag", "allowed_in": "Raman", "gruneisen_parameter": null, "slope_cm-1_per_GPa": null, "kinetic_energy_and_motion": "O 98%"}, {"frequency_cm-1": 505, "symmetry": "Au", "allowed_in": "infrared", "gruneisen_parameter": null, "slope_cm-1_per_GPa": null, "kinetic_energy_and_motion": "O 76%, V 22%; stretches V–O"}, {"frequency_cm-1": 511, "symmetry": "Au", "allowed_in": "infrared", "gruneisen_parameter": null, "slope_cm-1_per_GPa": null, "kinetic_energy_and_motion": "O 94%"}, {"frequency_cm-1": 514, "symmetry": "Ag", "allowed_in": "Raman", "gruneisen_parameter": null, "slope_cm-1_per_GPa": null, "kinetic_energy_and_motion": "O 85%"}, {"frequency_cm-1": 522, "symmetry": "Ag", "allowed_in": "Raman", "gruneisen_parameter": null, "slope_cm-1_per_GPa": null, "kinetic_energy_and_motion": "O 98%"}, {"frequency_cm-1": 553, "symmetry": "Au", "allowed_in": "infrared", "gruneisen_parameter": null, "slope_cm-1_per_GPa": null, "kinetic_energy_and_motion": "O 97%; stretches V–O"}, {"frequency_cm-1": 556, "symmetry": "Ag", "allowed_in": "Raman", "gruneisen_parameter": null, "slope_cm-1_per_GPa": null, "kinetic_energy_and_motion": "O 91%"}, {"frequency_cm-1": 569, "symmetry": "Ag", "allowed_in": "Raman", "gruneisen_parameter": null, "slope_cm-1_per_GPa": null, "kinetic_energy_and_motion": "O 80%, V 18%; stretches V–O"}, {"frequency_cm-1": 584, "symmetry": "Au", "allowed_in": "infrared", "gruneisen_parameter": null, "slope_cm-1_per_GPa": null, "kinetic_energy_and_motion": "O 80%, V 18%; stretches V–O"}, {"frequency_cm-1": 591, "symmetry": "Ag", "allowed_in": "Raman", "gruneisen_parameter": null, "slope_cm-1_per_GPa": null, "kinetic_energy_and_motion": "O 86%; stretches V–O"}, {"frequency_cm-1": 617, "symmetry": "Au", "allowed_in": "infrared", "gruneisen_parameter": null, "slope_cm-1_per_GPa": null, "kinetic_energy_and_motion": "O 98%"}, {"frequency_cm-1": 664, "symmetry": "Au", "allowed_in": "infrared", "gruneisen_parameter": null, "slope_cm-1_per_GPa": null, "kinetic_energy_and_motion": "O 74%, V 25%; stretches V–O"}, {"frequency_cm-1": 693, "symmetry": "Ag", "allowed_in": "Raman", "gruneisen_parameter": null, "slope_cm-1_per_GPa": null, "kinetic_energy_and_motion": "O 85%; stretches V–O"}, {"frequency_cm-1": 752, "symmetry": "Ag", "allowed_in": "Raman", "gruneisen_parameter": null, "slope_cm-1_per_GPa": null, "kinetic_energy_and_motion": "O 98%; stretches V–O"}], "bulk_modulus_GPa": 157, "percent_change_of_axes_for_1_percent_of_volume": {"a": 0.4, "b": 0.26, "c": 0.38}}, "ground_state": {"method": "r²SCAN+U", "program": "dft", "energy_above_hull_meV_per_atom": 10, "magnetic_order": "antiferromagnetic"}, "notes_on_the_results": {"notes": ["An imaginary frequency means that in r²SCAN+U the crystal would distort along that vibration. Moving the atoms along the vibration at 303i cm⁻¹ would lower the space group to P1.", "No shift counts as a value, since the structure is unstable as calculated.", "Its harmonic spectrum, by frozen waves, has a mode of 330i cm⁻¹ at q = (1/2, 0, 0), so the crystal may distort at 0 K, and all of this is for the undistorted structure.", "The remaining notes are on the crystal's structure and ground state.", "The crystal's relaxation began in space group C2/m with 19 atoms in the primitive cell, and didn't keep that symmetry.", "The pattern of the opposed spins is in doubt, since the order that was lowest in rougher runs seems to lack a change of structure by which the ground state gained."]}, "run_times": {"this_property": ["r²SCAN+U relaxation in a fixed cell, 9 runs (38 atoms, 80 k-points, spin-polarised): from 97 s (3 steps) to 3.9 min (6 steps) on 16 vCPUs (AMD EPYC), summing to 27 min.", "r²SCAN+U finite-difference Γ-point phonons with their ground state, 3 runs (38 atoms, 60 k-points, spin-polarised): 74 to 82 min each on 16 vCPUs (AMD EPYC), summing to 4.0 h.", "Together these used 70 vCPU-hours."]}}